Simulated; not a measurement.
{"material": "amorphous Ge₈S₅₆Se₃₆", "nominal_atomic_percent": {"Ge": 8.0, "S": 56.0, "Se": 36.0}, "how_its_cells_were_made": "A learned potential (a NEP) cooled 6 melts of about 100 atoms (starting temperature 1200 K) at 0.7 K/ps, under 0.3 GPa, and another, PET-MAD, annealed them. VASP, in r²SCAN+rVV10 without spin, then relaxed each glass's atoms and volume at 0 K. The melts were cooled under a load, which was chosen to bring six trial glasses near their measured densities. So fast a quench leaves more disorder than a real glass has, and the composition may really crystallise or unmix.", "cell": "Number 3 of 6. One cell's values scatter about the glass's.", "atoms_in_the_cell": {"Ge": 8, "S": 56, "Se": 36}, "structure": {"method": "A learned potential's quench, last relaxed in r²SCAN+rVV10 by our DFT code.", "cubic_cell_side_angstrom": 14.388, "positions_angstrom": {"Ge": [[4.03, 4.61, 11.75], [5.43, 6.78, 9.5], [8.4, 13.46, 7.42], [1.33, 13.28, 12.26], [7.93, 2.62, 7.98], [10.15, 1.65, 5.53], [2.11, 1.63, 11.42], [3.51, 10.58, 12.97]], "S": [[7.23, 2.37, 0.61], [10.09, 13.49, 13.57], [11.69, 1.97, 0.68], [5.89, 5.34, 12.73], [13.54, 9.03, 10.87], [12.14, 2.43, 11.89], [13.12, 1.94, 7.11], [10.49, 13.0, 8.06], [13.56, 2.79, 1.11], [12.27, 0.83, 5.62], [11.74, 7.77, 8.03], [8.16, 7.99, 0.15], [2.57, 8.87, 10.07], [12.13, 8.83, 12.28], [1.03, 3.29, 10.37], [4.05, 1.44, 7.9], [14.21, 13.04, 3.5], [10.77, 6.89, 6.47], [1.54, 12.48, 4.42], [6.61, 10.63, 11.54], [5.73, 10.42, 13.4], [7.39, 13.31, 0.9], [0.76, 4.18, 12.22], [11.21, 4.24, 11.68], [0.86, 0.91, 13.13], [4.34, 3.64, 1.62], [5.28, 5.91, 3.92], [4.67, 11.96, 5.04], [2.08, 4.56, 4.95], [4.19, 4.94, 9.55], [2.81, 10.74, 10.83], [4.07, 2.43, 12.19], [5.27, 1.55, 6.26], [2.17, 5.69, 12.45], [1.69, 11.18, 7.45], [8.91, 9.77, 14.09], [1.28, 12.9, 6.47], [2.83, 8.65, 13.91], [0.3, 9.36, 1.47], [6.05, 2.71, 2.26], [9.98, 3.06, 7.24], [0.8, 3.37, 3.92], [6.36, 3.27, 6.45], [9.86, 2.73, 3.6], [7.68, 8.43, 3.38], [2.64, 12.42, 13.87], [7.38, 12.52, 11.38], [7.25, 11.55, 7.44], [3.67, 8.8, 4.94], [13.63, 6.08, 2.66], [0.81, 8.97, 13.88], [10.99, 12.05, 4.61], [7.79, 3.82, 9.86], [0.71, 8.0, 6.5], [8.57, 9.16, 5.06], [2.42, 14.02, 10.43]], "Se": [[10.32, 7.81, 11.31], [14.24, 9.91, 7.17], [10.21, 8.9, 9.28], [1.68, 4.2, 7.11], [2.01, 1.58, 3.38], [4.26, 8.67, 8.63], [10.86, 11.27, 6.73], [12.97, 8.03, 1.95], [1.56, 8.3, 4.49], [6.61, 0.52, 13.97], [13.5, 12.43, 12.02], [10.75, 1.04, 2.41], [11.42, 1.04, 10.3], [10.68, 8.44, 4.88], [7.14, 6.65, 7.84], [9.59, 12.54, 11.62], [7.45, 6.24, 3.74], [1.97, 1.89, 7.27], [4.56, 6.95, 5.75], [7.46, 0.55, 9.01], [10.14, 6.91, 0.43], [11.15, 12.03, 0.47], [2.82, 2.09, 1.23], [8.39, 0.06, 5.27], [4.95, 13.69, 3.62], [9.55, 4.7, 0.53], [5.22, 12.39, 7.09], [8.75, 5.71, 9.28], [9.54, 10.83, 1.66], [6.06, 7.31, 11.72], [13.28, 0.68, 8.94], [13.63, 4.92, 0.67], [12.8, 11.3, 3.65], [5.57, 12.42, 1.74], [9.23, 4.11, 12.64], [13.34, 11.15, 10.11]]}}, "density": {"method": "The volume that VASP's r²SCAN+rVV10 gave after the learned potential's quench.", "known_error": "It was about 4% under the measured density in 32 chalcogenide glasses and films.", "g_per_cm3": 2.91}, "thermal_conductivity": {"method": "Calculated by the harmonic theory of Allen and Feldman, in r²SCAN+rVV10 without spin, by our plane-wave PAW DFT code. That relaxed the cell's atoms again at its volume, to 0.003 eV/Å, and found its force constants by perturbation theory, at 300 eV and Γ. They were interpolated to 4×4×4 wavevectors, with the long-ranged forces of the Born charges. A mode's diffusivity sums its couplings to the others by the heat flux, and we gave that sum's delta function a Gaussian's standard deviation of 0.5 meV, which is four spacings of the lower half of the modes. The modes have Bose–Einstein statistics, and the structure is frozen at every temperature. Anharmonicity, the long free paths of sound waves, any electrons' heat and a film's interfaces are left out.", "known_error": "It usually reads low, and it failed its check on changes. For about 35 chalcogenide glasses and films at room temperature, it gave a median of about 0.75 of the measured value, and 0.6 to 1.15 for eight in ten. Most bulk selenides read about 0.7, as did Ge₂Sb₂Te₅, the best-measured film, while one laboratory's films and two Te-rich glasses mostly read high. It followed the changes among bulk Ge–Ga–Se glasses, but among like tellurides it did worse than assuming none. Other temperatures are unchecked, and many such glasses soften or crystallise below 600 K.", "at_300_k_w_per_m_k": 0.128, "along_x_y_and_z_at_300_k_w_per_m_k": [0.146, 0.133, 0.104], "by_temperature_w_per_m_k": {"100 K": 0.116, "150 K": 0.122, "200 K": 0.125, "250 K": 0.127, "300 K": 0.128, "400 K": 0.129, "500 K": 0.129, "600 K": 0.129}}, "dielectric_response": {"method": "Perturbation theory in r²SCAN+rVV10 by our DFT code, on one shifted k-point, with the ions' part from the harmonic modes at Γ. One soft mode can dominate that part in a cell.", "known_error": "These weren't checked against measurements, and defect levels in a quenched cell's gap can inflate them. In 99 chalcogenide cells the electronic constant was a median 6% above that of a method in VASP, and the static one 9%.", "electronic_dielectric_constant": 5.13, "static_dielectric_constant": 5.86, "mean_born_charges_e": {"Ge": 2.46, "S": -0.37, "Se": 0.02}}, "run_times": ["r²SCAN+rVV10 relaxation, perturbation theory with a field and Allen–Feldman sums in our DFT code (100 atoms): 980 s on 16 vCPUs (AMD EPYC)."]}